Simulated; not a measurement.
{"material": "amorphous La₀.₉Ba₀.₁O₁.₄₅ on 4H-SiC", "family": "amorphous insulators on GaN and silicon carbide", "design": {"channel": "4H-SiC", "host": "La", "guest": "Ba", "share": 0.1, "nitrogen": 0}, "what": "one periodic stack of partly crystallised La₀.₉Ba₀.₁O₁.₄₅ and 4H-SiC(0001), with two interfaces", "formula": "Ba3La30C120H24O60Si120", "method": "Quenched from the melt with the learned potential PET-MAD, and partly relaxed in r²SCAN with the channel's inner planes held. The barriers use this stack's line-up, HSE06 edges for the channel, and dielectric-dependent PBE0 edges for the vibrating glass. The channel is two mirrored halves, whose backs are capped with hydrogen and face each other across a gap.", "check_against_measurements": {"summary": "Barriers for holes were compared with 18 photoemission values from three groups, mostly of simple oxides on GaN. A change of insulator within one group's values was 0.63 eV off, against 1.03 eV for predicting no change, but among the metal oxides alone it was hardly better than predicting no change. Barriers for electrons failed the same check (1.6 eV off, no better than no change), and oxynitrides, the interface's own dipole and the other properties are unchecked.", "properties": {"barrier for holes": {"bar": "missed, with an error in a change of 0.63 eV, where 0.5 was allowed and predicting no change gives 1.03", "least_change_taken_as_resolved": "0.65 eV"}}, "failed": {"barrier for electrons": "an error in a change of 1.63 eV, against a bar of 0.50 and 1.60 for predicting no change"}}, "known_limit": "Against 12 measured cases on GaN and SiC, ten of this method's conduction edges were within about 0.8 eV, as often high as low. MgO's was about 3 eV too low, and that of an oxide of Al and Ti 1.5 eV too high. So a change in the barrier for electrons between insulators was no better than predicting none.", "caveats": ["By our own rule, a cell is partly crystallised if its cations' strongest Bragg peak is over half a perfect crystal's. Glassy ones have 0.15 to 0.4 of it, and some lie between.", "The hybrid's gaps of these glasses can miss those of real films by about 2 eV either way. Silica's is 9.9 eV against a measured 8.9 (Afanas'ev and Stesmans, 2000), and MgO's barriers on GaN are 2.3 eV for holes and 0.1 for electrons, against a measured 1.2 and 2.8 (Supardan and colleagues, 2019)."], "caution": "Some of these results are doubtful; see the notes after them.", "quench_ps": 13.8, "partly_crystallised": true, "strongest_bragg_peak_of_the_cations": 0.549, "barriers_ev": {"electrons": 0.131, "holes": 1.679}, "r2scan_gap_at_one_k_point_ev": 1.503, "largest_force_left_ev_angstrom": 1.02, "structure_from_learned_potential": {"lattice_angstrom": [[9.228, 5.328, 0.0], [-9.228, 5.328, 0.0], [0.0, 0.0, 46.756]], "sites_fractional": [["Si", 0.0036, 0.5001, 0.5855], ["Si", 0.1676, 0.831, 0.5863], ["Si", 0.0004, 0.0, 0.5883], ["Si", 0.17, 0.337, 0.5867], ["Si", 0.3352, 0.6674, 0.5809], ["Si", 0.3333, 0.1672, 0.5868], ["Si", 0.5036, 0.5063, 0.5874], ["Si", 0.6663, 0.8376, 0.5866], ["Si", 0.4927, 0.9965, 0.5859], ["Si", 0.6651, 0.3325, 0.5885], ["Si", 0.8362, 0.6664, 0.5875], ["Si", 0.8341, 0.1687, 0.5877], ["C", 0.1673, 0.6669, 0.5713], ["C", 0.3301, 0.0001, 0.5722], ["C", 0.1662, 0.1671, 0.5736], ["C", 0.3362, 0.5003, 0.572], ["C", 0.5012, 0.8353, 0.5715], ["C", 0.501, 0.3361, 0.5738], ["C", 0.67, 0.6705, 0.5735], ["C", 0.8352, 0.0022, 0.5735], ["C", 0.6646, 0.1658, 0.574], ["C", 0.8334, 0.4983, 0.5736], ["C", 0.0011, 0.8338, 0.5736], ["C", 0.0013, 0.3329, 0.5727], ["Si", 0.1666, 0.6668, 0.5314], ["Si", 0.3325, 0.0003, 0.5323], ["Si", 0.1661, 0.1663, 0.5329], ["Si", 0.3339, 0.4997, 0.5318], ["Si", 0.5005, 0.8338, 0.5316], ["Si", 0.5004, 0.3339, 0.533], ["Si", 0.6675, 0.6673, 0.5329], ["Si", 0.8341, 0.0006, 0.533], ["Si", 0.6664, 0.1669, 0.5331], ["Si", 0.8327, 0.4993, 0.5329], ["Si", 1.0, 0.8337, 0.5329], ["Si", 0.9998, 0.3326, 0.5325], ["C", 0.1667, 0.5, 0.5189], ["C", 0.3333, 0.8333, 0.5189], ["C", 0.1667, 1.0, 0.5189], ["C", 0.3333, 0.3333, 0.5189], ["C", 0.5, 0.6667, 0.5189], ["C", 0.5, 0.1667, 0.5189], ["C", 0.6667, 0.5, 0.5189], ["C", 0.8333, 0.8333, 0.5189], ["C", 0.6667, 1.0, 0.5189], ["C", 0.8333, 0.3333, 0.5189], ["C", 0.0, 0.6667, 0.5189], ["C", 0.0, 0.1667, 0.5189], ["Si", 0.1667, 0.5, 0.4784], ["Si", 0.3333, 0.8333, 0.4784], ["Si", 0.1667, 1.0, 0.4784], ["Si", 0.3333, 0.3333, 0.4784], ["Si", 0.5, 0.6667, 0.4784], ["Si", 0.5, 0.1667, 0.4784], ["Si", 0.6667, 0.5, 0.4784], ["Si", 0.8333, 0.8333, 0.4784], ["Si", 0.6667, 1.0, 0.4784], ["Si", 0.8333, 0.3333, 0.4784], ["Si", 0.0, 0.6667, 0.4784], ["Si", 0.0, 0.1667, 0.4784], ["C", 0.1667, 0.6667, 0.4649], ["C", 0.3333, 0.0, 0.4649], ["C", 0.1667, 0.1667, 0.4649], ["C", 0.3333, 0.5, 0.4649], ["C", 0.5, 0.8333, 0.4649], ["C", 0.5, 0.3333, 0.4649], ["C", 0.6667, 0.6667, 0.4649], ["C", 0.8333, 0.0, 0.4649], ["C", 0.6667, 0.1667, 0.4649], ["C", 0.8333, 0.5, 0.4649], ["C", 0.0, 0.8333, 0.4649], ["C", 0.0, 0.3333, 0.4649], ["Si", 0.1667, 0.6667, 0.4245], ["Si", 0.3333, 0.0, 0.4245], ["Si", 0.1667, 0.1667, 0.4245], ["Si", 0.3333, 0.5, 0.4245], ["Si", 0.5, 0.8333, 0.4245], ["Si", 0.5, 0.3333, 0.4245], ["Si", 0.6667, 0.6667, 0.4245], ["Si", 0.8333, 0.0, 0.4245], ["Si", 0.6667, 0.1667, 0.4245], ["Si", 0.8333, 0.5, 0.4245], ["Si", 0.0, 0.8333, 0.4245], ["Si", 0.0, 0.3333, 0.4245], ["C", 1.0, 0.5, 0.4112], ["C", 0.1667, 0.8333, 0.4112], ["C", 0.0, 0.0, 0.4112], ["C", 0.1667, 0.3333, 0.4112], ["C", 0.3333, 0.6667, 0.4112], ["C", 0.3333, 0.1667, 0.4112], ["C", 0.5, 0.5, 0.4112], ["C", 0.6667, 0.8333, 0.4112], ["C", 0.5, 1.0, 0.4112], ["C", 0.6667, 0.3333, 0.4112], ["C", 0.8333, 0.6667, 0.4112], ["C", 0.8333, 0.1667, 0.4112], ["Si", 1.0, 0.5, 0.3707], ["Si", 0.1667, 0.8333, 0.3707], ["Si", 0.0, 0.0, 0.3707], ["Si", 0.1667, 0.3333, 0.3707], ["Si", 0.3333, 0.6667, 0.3707], ["Si", 0.3333, 0.1667, 0.3707], ["Si", 0.5, 0.5, 0.3707], ["Si", 0.6667, 0.8333, 0.3707], ["Si", 0.5, 1.0, 0.3707], ["Si", 0.6667, 0.3333, 0.3707], ["Si", 0.8333, 0.6667, 0.3707], ["Si", 0.8333, 0.1667, 0.3707], ["C", 0.1667, 0.6667, 0.3572], ["C", 0.3333, 0.0, 0.3572], ["C", 0.1667, 0.1667, 0.3572], ["C", 0.3333, 0.5, 0.3572], ["C", 0.5, 0.8333, 0.3572], ["C", 0.5, 0.3333, 0.3572], ["C", 0.6667, 0.6667, 0.3572], ["C", 0.8333, 0.0, 0.3572], ["C", 0.6667, 0.1667, 0.3572], ["C", 0.8333, 0.5, 0.3572], ["C", 0.0, 0.8333, 0.3572], ["C", 0.0, 0.3333, 0.3572], ["H", 0.1667, 0.6667, 0.3343], ["H", 0.3333, 0.0, 0.3343], ["H", 0.1667, 0.1667, 0.3343], ["H", 0.3333, 0.5, 0.3343], ["H", 0.5, 0.8333, 0.3343], ["H", 0.5, 0.3333, 0.3343], ["H", 0.6667, 0.6667, 0.3343], ["H", 0.8333, 0.0, 0.3343], ["H", 0.6667, 0.1667, 0.3343], ["H", 0.8333, 0.5, 0.3343], ["H", 0.0, 0.8333, 0.3343], ["H", 0.0, 0.3333, 0.3343], ["Si", 0.9941, 0.4942, 0.0002], ["Si", 0.1652, 0.8329, 0.9989], ["Si", 0.0032, 0.0025, 0.9979], ["Si", 0.1737, 0.3376, 0.9997], ["Si", 0.332, 0.6688, 0.9986], ["Si", 0.3337, 0.1668, 0.9997], ["Si", 0.5007, 0.5034, 0.0043], ["Si", 0.6682, 0.834, 0.9997], ["Si", 0.5029, 0.0049, 0.998], ["Si", 0.6642, 0.3387, 1.0], ["Si", 0.834, 0.6658, 0.9996], ["Si", 0.8362, 0.167, 0.9988], ["C", 0.1642, 0.6653, 0.0127], ["C", 0.3343, 0.0002, 0.0126], ["C", 0.1679, 0.1676, 0.013], ["C", 0.3342, 0.5053, 0.0141], ["C", 0.5005, 0.8358, 0.0123], ["C", 0.4973, 0.3332, 0.0145], ["C", 0.6693, 0.6693, 0.0141], ["C", 0.8353, 0.0004, 0.0127], ["C", 0.669, 0.1708, 0.0123], ["C", 0.8316, 0.5002, 0.0141], ["C", 0.0004, 0.8352, 0.0128], ["C", 0.0027, 0.3319, 0.0133], ["Si", 0.1663, 0.6666, 0.0533], ["Si", 0.3335, 0.9998, 0.0533], ["Si", 0.1664, 0.1663, 0.0534], ["Si", 0.3333, 0.5011, 0.0543], ["Si", 0.4999, 0.834, 0.0531], ["Si", 0.4994, 0.3332, 0.0545], ["Si", 0.6672, 0.6672, 0.0542], ["Si", 0.834, 0.0002, 0.0533], ["Si", 0.6672, 0.1673, 0.0531], ["Si", 0.8332, 0.5, 0.0539], ["Si", 0.0002, 0.8339, 0.0533], ["Si", 0.0004, 0.3327, 0.0536], ["C", 0.1667, 0.5, 0.0672], ["C", 0.3333, 0.8333, 0.0672], ["C", 0.1667, 1.0, 0.0672], ["C", 0.3333, 0.3333, 0.0672], ["C", 0.5, 0.6667, 0.0672], ["C", 0.5, 0.1667, 0.0672], ["C", 0.6667, 0.5, 0.0672], ["C", 0.8333, 0.8333, 0.0672], ["C", 0.6667, 1.0, 0.0672], ["C", 0.8333, 0.3333, 0.0672], ["C", 0.0, 0.6667, 0.0672], ["C", 0.0, 0.1667, 0.0672], ["Si", 0.1667, 0.5, 0.1077], ["Si", 0.3333, 0.8333, 0.1077], ["Si", 0.1667, 1.0, 0.1077], ["Si", 0.3333, 0.3333, 0.1077], ["Si", 0.5, 0.6667, 0.1077], ["Si", 0.5, 0.1667, 0.1077], ["Si", 0.6667, 0.5, 0.1077], ["Si", 0.8333, 0.8333, 0.1077], ["Si", 0.6667, 1.0, 0.1077], ["Si", 0.8333, 0.3333, 0.1077], ["Si", 0.0, 0.6667, 0.1077], ["Si", 0.0, 0.1667, 0.1077], ["C", 0.1667, 0.6667, 0.1212], ["C", 0.3333, 0.0, 0.1212], ["C", 0.1667, 0.1667, 0.1212], ["C", 0.3333, 0.5, 0.1212], ["C", 0.5, 0.8333, 0.1212], ["C", 0.5, 0.3333, 0.1212], ["C", 0.6667, 0.6667, 0.1212], ["C", 0.8333, 0.0, 0.1212], ["C", 0.6667, 0.1667, 0.1212], ["C", 0.8333, 0.5, 0.1212], ["C", 0.0, 0.8333, 0.1212], ["C", 0.0, 0.3333, 0.1212], ["Si", 0.1667, 0.6667, 0.1616], ["Si", 0.3333, 0.0, 0.1616], ["Si", 0.1667, 0.1667, 0.1616], ["Si", 0.3333, 0.5, 0.1616], ["Si", 0.5, 0.8333, 0.1616], ["Si", 0.5, 0.3333, 0.1616], ["Si", 0.6667, 0.6667, 0.1616], ["Si", 0.8333, 0.0, 0.1616], ["Si", 0.6667, 0.1667, 0.1616], ["Si", 0.8333, 0.5, 0.1616], ["Si", 0.0, 0.8333, 0.1616], ["Si", 0.0, 0.3333, 0.1616], ["C", 1.0, 0.5, 0.1749], ["C", 0.1667, 0.8333, 0.1749], ["C", 0.0, 0.0, 0.1749], ["C", 0.1667, 0.3333, 0.1749], ["C", 0.3333, 0.6667, 0.1749], ["C", 0.3333, 0.1667, 0.1749], ["C", 0.5, 0.5, 0.1749], ["C", 0.6667, 0.8333, 0.1749], ["C", 0.5, 1.0, 0.1749], ["C", 0.6667, 0.3333, 0.1749], ["C", 0.8333, 0.6667, 0.1749], ["C", 0.8333, 0.1667, 0.1749], ["Si", 1.0, 0.5, 0.2154], ["Si", 0.1667, 0.8333, 0.2154], ["Si", 0.0, 0.0, 0.2154], ["Si", 0.1667, 0.3333, 0.2154], ["Si", 0.3333, 0.6667, 0.2154], ["Si", 0.3333, 0.1667, 0.2154], ["Si", 0.5, 0.5, 0.2154], ["Si", 0.6667, 0.8333, 0.2154], ["Si", 0.5, 1.0, 0.2154], ["Si", 0.6667, 0.3333, 0.2154], ["Si", 0.8333, 0.6667, 0.2154], ["Si", 0.8333, 0.1667, 0.2154], ["C", 0.1667, 0.6667, 0.2289], ["C", 0.3333, 0.0, 0.2289], ["C", 0.1667, 0.1667, 0.2289], ["C", 0.3333, 0.5, 0.2289], ["C", 0.5, 0.8333, 0.2289], ["C", 0.5, 0.3333, 0.2289], ["C", 0.6667, 0.6667, 0.2289], ["C", 0.8333, 0.0, 0.2289], ["C", 0.6667, 0.1667, 0.2289], ["C", 0.8333, 0.5, 0.2289], ["C", 0.0, 0.8333, 0.2289], ["C", 0.0, 0.3333, 0.2289], ["H", 0.1667, 0.6667, 0.2518], ["H", 0.3333, 0.0, 0.2518], ["H", 0.1667, 0.1667, 0.2518], ["H", 0.3333, 0.5, 0.2518], ["H", 0.5, 0.8333, 0.2518], ["H", 0.5, 0.3333, 0.2518], ["H", 0.6667, 0.6667, 0.2518], ["H", 0.8333, 0.0, 0.2518], ["H", 0.6667, 0.1667, 0.2518], ["H", 0.8333, 0.5, 0.2518], ["H", 0.0, 0.8333, 0.2518], ["H", 0.0, 0.3333, 0.2518], ["La", 0.4652, 0.3484, 0.6551], ["La", 0.3306, 0.8281, 0.8634], ["O", 0.7973, 0.8165, 0.7416], ["O", 0.7342, 0.0023, 0.7994], ["O", 0.2021, 0.3517, 0.9654], ["La", 0.35, 0.8639, 0.7145], ["O", 0.7616, 0.2748, 0.6837], ["O", 0.1674, 0.8953, 0.7404], ["La", 0.1266, 0.1108, 0.8619], ["La", 0.8656, 0.4828, 0.6553], ["O", 0.8406, 0.6636, 0.6224], ["La", 0.8017, 0.018, 0.7246], ["La", 0.5454, 0.0214, 0.7896], ["O", 0.2921, 0.6391, 0.7346], ["O", 0.6566, 0.8481, 0.621], ["O", 0.6442, 0.3487, 0.9657], ["La", 0.841, 0.8156, 0.9309], ["O", 0.8372, 0.1757, 0.6225], ["La", 0.4493, 0.5461, 0.8678], ["O", 0.9641, 0.9413, 0.8237], ["La", 0.072, 0.4582, 0.7213], ["La", 0.0293, 0.2126, 0.6562], ["O", 0.8254, 0.6614, 0.9653], ["O", 0.4526, 0.3382, 0.7367], ["La", 0.7264, 0.2523, 0.9316], ["La", 0.9415, 0.7333, 0.718], ["O", 0.5498, 0.2276, 0.7987], ["O", 0.9334, 0.0259, 0.8967], ["O", 0.6616, 0.3322, 0.6239], ["O", 0.4541, 0.8068, 0.677], ["La", 0.4661, 0.402, 0.9391], ["O", 0.64, 0.0435, 0.9017], ["O", 0.0109, 0.0094, 0.9625], ["O", 0.3285, 0.6675, 0.9636], ["Ba", 0.5206, 0.6103, 0.7295], ["La", 0.2584, 0.6542, 0.6472], ["La", 0.0349, 0.4534, 0.8585], ["La", 0.6411, 0.2896, 0.7219], ["O", 0.9623, 0.3886, 0.9081], ["O", 0.7103, 0.5622, 0.6825], ["La", 0.4289, 0.3491, 0.7904], ["O", 0.002, 0.2352, 0.8453], ["O", 0.1612, 0.8319, 0.9641], ["O", 0.2436, 0.2337, 0.6777], ["La", 0.5108, 0.8404, 0.9322], ["O", 0.5713, 0.7856, 0.8502], ["O", 0.3342, 0.1647, 0.6216], ["O", 0.0278, 0.2158, 0.7329], ["O", 0.5289, 0.0255, 0.8393], ["La", 0.1912, 0.9724, 0.6561], ["O", 0.9721, 0.4727, 0.9661], ["O", 0.78, 0.3494, 0.8586], ["O", 0.0909, 0.4486, 0.6739], ["La", 0.0415, 0.2268, 0.9301], ["O", 0.0231, 0.51, 0.6199], ["O", 0.6581, 0.5634, 0.8437], ["O", 0.9839, 0.731, 0.9066], ["O", 0.1699, 0.8126, 0.6207], ["O", 0.2635, 0.5874, 0.8828], ["La", 0.7077, 0.7633, 0.8115], ["La", 0.1124, 0.6256, 0.9316], ["O", 0.8782, 0.4905, 0.7326], ["O", 0.4659, 0.9718, 0.6197], ["O", 0.9982, 0.9236, 0.6867], ["Ba", 0.1208, 0.8748, 0.7963], ["O", 0.3132, 0.8455, 0.9133], ["O", 0.1342, 0.6896, 0.8353], ["O", 0.6001, 0.0535, 0.7398], ["La", 0.7754, 0.7923, 0.6541], ["La", 0.7833, 0.5507, 0.8807], ["O", 0.2115, 0.1444, 0.7769], ["O", 0.5116, 0.0133, 0.963], ["O", 0.4213, 0.0982, 0.6887], ["O", 0.2912, 0.0305, 0.8718], ["O", 0.1378, 0.738, 0.6825], ["La", 0.5213, 0.2295, 0.8541], ["O", 0.7923, 0.0056, 0.6772], ["O", 0.5895, 0.3415, 0.904], ["La", 0.7474, 0.0448, 0.8603], ["O", 0.8412, 0.1644, 0.9639], ["O", 0.1846, 0.3539, 0.6211], ["La", 0.2189, 0.1398, 0.7258], ["O", 0.2571, 0.2524, 0.9091], ["O", 0.3422, 0.1736, 0.9648], ["Ba", 0.0026, 0.1723, 0.7927], ["O", 0.5331, 0.5972, 0.7834], ["La", 0.6219, 0.0543, 0.6557], ["O", 0.6703, 0.8268, 0.9649], ["O", 0.5033, 0.5187, 0.6221], ["O", 0.3479, 0.3129, 0.8408], ["O", 0.0004, 0.9966, 0.6237], ["La", 0.245, 0.0071, 0.9272], ["O", 0.6082, 0.6214, 0.9082]]}, "structure_after_r2scan": {"lattice_angstrom": [[9.228, 5.328, 0.0], [-9.228, 5.328, 0.0], [0.0, 0.0, 46.756]], "sites_fractional": [["Si", 0.9979, 0.4959, 0.5854], ["Si", 0.1681, 0.8297, 0.5862], ["Si", 0.9984, 0.997, 0.5882], ["Si", 0.1654, 0.3351, 0.5874], ["Si", 0.3346, 0.6666, 0.5764], ["Si", 0.3304, 0.1642, 0.5872], ["Si", 0.503, 0.5021, 0.5884], ["Si", 0.6651, 0.8346, 0.5868], ["Si", 0.4931, 0.9987, 0.5857], ["Si", 0.6635, 0.3317, 0.5873], ["Si", 0.8354, 0.6647, 0.5877], ["Si", 0.8309, 0.1657, 0.5882], ["C", 0.1655, 0.6634, 0.5715], ["C", 0.3293, 0.999, 0.5722], ["C", 0.1645, 0.1665, 0.5741], ["C", 0.3351, 0.4992, 0.573], ["C", 0.5002, 0.8347, 0.5717], ["C", 0.4976, 0.3331, 0.5737], ["C", 0.6681, 0.6676, 0.574], ["C", 0.8331, 0.9998, 0.5738], ["C", 0.6644, 0.1651, 0.5736], ["C", 0.8318, 0.498, 0.573], ["C", 0.0009, 0.8318, 0.5737], ["C", 0.9981, 0.3306, 0.5729], ["Si", 0.1657, 0.6661, 0.531], ["Si", 0.3323, 0.0007, 0.5323], ["Si", 0.1654, 0.166, 0.5333], ["Si", 0.3337, 0.4988, 0.5316], ["Si", 0.501, 0.8344, 0.5311], ["Si", 0.4999, 0.3334, 0.5331], ["Si", 0.6677, 0.6667, 0.5332], ["Si", 0.834, 0.0001, 0.5332], ["Si", 0.6665, 0.1669, 0.533], ["Si", 0.8323, 0.499, 0.5327], ["Si", 0.0001, 0.8337, 0.533], ["Si", 0.9986, 0.3315, 0.5327], ["C", 0.1667, 0.5, 0.5189], ["C", 0.3333, 0.8333, 0.5189], ["C", 0.1667, 1.0, 0.5189], ["C", 0.3333, 0.3333, 0.5189], ["C", 0.5, 0.6667, 0.5189], ["C", 0.5, 0.1667, 0.5189], ["C", 0.6667, 0.5, 0.5189], ["C", 0.8333, 0.8333, 0.5189], ["C", 0.6667, 1.0, 0.5189], ["C", 0.8333, 0.3333, 0.5189], ["C", 0.0, 0.6667, 0.5189], ["C", 0.0, 0.1667, 0.5189], ["Si", 0.1667, 0.5, 0.4784], ["Si", 0.3333, 0.8333, 0.4784], ["Si", 0.1667, 1.0, 0.4784], ["Si", 0.3333, 0.3333, 0.4784], ["Si", 0.5, 0.6667, 0.4784], ["Si", 0.5, 0.1667, 0.4784], ["Si", 0.6667, 0.5, 0.4784], ["Si", 0.8333, 0.8333, 0.4784], ["Si", 0.6667, 1.0, 0.4784], ["Si", 0.8333, 0.3333, 0.4784], ["Si", 0.0, 0.6667, 0.4784], ["Si", 0.0, 0.1667, 0.4784], ["C", 0.1667, 0.6667, 0.4649], ["C", 0.3333, 0.0, 0.4649], ["C", 0.1667, 0.1667, 0.4649], ["C", 0.3333, 0.5, 0.4649], ["C", 0.5, 0.8333, 0.4649], ["C", 0.5, 0.3333, 0.4649], ["C", 0.6667, 0.6667, 0.4649], ["C", 0.8333, 0.0, 0.4649], ["C", 0.6667, 0.1667, 0.4649], ["C", 0.8333, 0.5, 0.4649], ["C", 0.0, 0.8333, 0.4649], ["C", 0.0, 0.3333, 0.4649], ["Si", 0.1667, 0.6667, 0.4245], ["Si", 0.3333, 0.0, 0.4245], ["Si", 0.1667, 0.1667, 0.4245], ["Si", 0.3333, 0.5, 0.4245], ["Si", 0.5, 0.8333, 0.4245], ["Si", 0.5, 0.3333, 0.4245], ["Si", 0.6667, 0.6667, 0.4245], ["Si", 0.8333, 0.0, 0.4245], ["Si", 0.6667, 0.1667, 0.4245], ["Si", 0.8333, 0.5, 0.4245], ["Si", 0.0, 0.8333, 0.4245], ["Si", 0.0, 0.3333, 0.4245], ["C", 1.0, 0.5, 0.4112], ["C", 0.1667, 0.8333, 0.4112], ["C", 0.0, 0.0, 0.4112], ["C", 0.1667, 0.3333, 0.4112], ["C", 0.3333, 0.6667, 0.4112], ["C", 0.3333, 0.1667, 0.4112], ["C", 0.5, 0.5, 0.4112], ["C", 0.6667, 0.8333, 0.4112], ["C", 0.5, 1.0, 0.4112], ["C", 0.6667, 0.3333, 0.4112], ["C", 0.8333, 0.6667, 0.4112], ["C", 0.8333, 0.1667, 0.4112], ["Si", 1.0, 0.5, 0.3707], ["Si", 0.1667, 0.8333, 0.3707], ["Si", 0.0, 0.0, 0.3707], ["Si", 0.1667, 0.3333, 0.3707], ["Si", 0.3333, 0.6667, 0.3707], ["Si", 0.3333, 0.1667, 0.3707], ["Si", 0.5, 0.5, 0.3707], ["Si", 0.6667, 0.8333, 0.3707], ["Si", 0.5, 1.0, 0.3707], ["Si", 0.6667, 0.3333, 0.3707], ["Si", 0.8333, 0.6667, 0.3707], ["Si", 0.8333, 0.1667, 0.3707], ["C", 0.1667, 0.6667, 0.3572], ["C", 0.3333, 0.0, 0.3572], ["C", 0.1667, 0.1667, 0.3572], ["C", 0.3333, 0.5, 0.3572], ["C", 0.5, 0.8333, 0.3572], ["C", 0.5, 0.3333, 0.3572], ["C", 0.6667, 0.6667, 0.3572], ["C", 0.8333, 0.0, 0.3572], ["C", 0.6667, 0.1667, 0.3572], ["C", 0.8333, 0.5, 0.3572], ["C", 0.0, 0.8333, 0.3572], ["C", 0.0, 0.3333, 0.3572], ["H", 0.1667, 0.6667, 0.3343], ["H", 0.3333, 0.0, 0.3343], ["H", 0.1667, 0.1667, 0.3343], ["H", 0.3333, 0.5, 0.3343], ["H", 0.5, 0.8333, 0.3343], ["H", 0.5, 0.3333, 0.3343], ["H", 0.6667, 0.6667, 0.3343], ["H", 0.8333, 0.0, 0.3343], ["H", 0.6667, 0.1667, 0.3343], ["H", 0.8333, 0.5, 0.3343], ["H", 0.0, 0.8333, 0.3343], ["H", 0.0, 0.3333, 0.3343], ["Si", 0.9964, 0.4966, 0.9989], ["Si", 0.1639, 0.8324, 0.997], ["Si", 0.0005, 0.0002, 0.9992], ["Si", 0.1694, 0.3363, 0.9993], ["Si", 0.3398, 0.6723, 0.9985], ["Si", 0.3316, 0.1682, 0.9996], ["Si", 0.4997, 0.502, 0.0099], ["Si", 0.6722, 0.8334, 0.0004], ["Si", 0.4996, 0.0048, 0.9989], ["Si", 0.6674, 0.3345, 0.9995], ["Si", 0.8254, 0.6559, 0.0004], ["Si", 0.8333, 0.166, 0.9981], ["C", 0.1679, 0.667, 0.0113], ["C", 0.3307, 1.0, 0.0123], ["C", 0.1666, 0.1678, 0.0131], ["C", 0.3335, 0.5035, 0.0139], ["C", 0.5042, 0.8379, 0.0124], ["C", 0.4997, 0.3338, 0.0138], ["C", 0.6668, 0.6671, 0.0154], ["C", 0.8353, 0.0014, 0.0132], ["C", 0.6672, 0.1681, 0.0126], ["C", 0.8327, 0.4968, 0.0142], ["C", 0.9963, 0.8294, 0.0118], ["C", 0.0005, 0.3325, 0.0126], ["Si", 0.1669, 0.6672, 0.0526], ["Si", 0.332, 0.9991, 0.053], ["Si", 0.1657, 0.166, 0.0534], ["Si", 0.3322, 0.5007, 0.0548], ["Si", 0.5008, 0.835, 0.0532], ["Si", 0.5, 0.3325, 0.0549], ["Si", 0.6675, 0.6677, 0.0554], ["Si", 0.8338, 0.001, 0.0534], ["Si", 0.6675, 0.167, 0.0532], ["Si", 0.8339, 0.4991, 0.0539], ["Si", 0.9998, 0.8324, 0.0529], ["Si", 0.9994, 0.3323, 0.0531], ["C", 0.1667, 0.5, 0.0672], ["C", 0.3333, 0.8333, 0.0672], ["C", 0.1667, 1.0, 0.0672], ["C", 0.3333, 0.3333, 0.0672], ["C", 0.5, 0.6667, 0.0672], ["C", 0.5, 0.1667, 0.0672], ["C", 0.6667, 0.5, 0.0672], ["C", 0.8333, 0.8333, 0.0672], ["C", 0.6667, 1.0, 0.0672], ["C", 0.8333, 0.3333, 0.0672], ["C", 0.0, 0.6667, 0.0672], ["C", 0.0, 0.1667, 0.0672], ["Si", 0.1667, 0.5, 0.1077], ["Si", 0.3333, 0.8333, 0.1077], ["Si", 0.1667, 1.0, 0.1077], ["Si", 0.3333, 0.3333, 0.1077], ["Si", 0.5, 0.6667, 0.1077], ["Si", 0.5, 0.1667, 0.1077], ["Si", 0.6667, 0.5, 0.1077], ["Si", 0.8333, 0.8333, 0.1077], ["Si", 0.6667, 1.0, 0.1077], ["Si", 0.8333, 0.3333, 0.1077], ["Si", 0.0, 0.6667, 0.1077], ["Si", 0.0, 0.1667, 0.1077], ["C", 0.1667, 0.6667, 0.1212], ["C", 0.3333, 0.0, 0.1212], ["C", 0.1667, 0.1667, 0.1212], ["C", 0.3333, 0.5, 0.1212], ["C", 0.5, 0.8333, 0.1212], ["C", 0.5, 0.3333, 0.1212], ["C", 0.6667, 0.6667, 0.1212], ["C", 0.8333, 0.0, 0.1212], ["C", 0.6667, 0.1667, 0.1212], ["C", 0.8333, 0.5, 0.1212], ["C", 0.0, 0.8333, 0.1212], ["C", 0.0, 0.3333, 0.1212], ["Si", 0.1667, 0.6667, 0.1616], ["Si", 0.3333, 0.0, 0.1616], ["Si", 0.1667, 0.1667, 0.1616], ["Si", 0.3333, 0.5, 0.1616], ["Si", 0.5, 0.8333, 0.1616], ["Si", 0.5, 0.3333, 0.1616], ["Si", 0.6667, 0.6667, 0.1616], ["Si", 0.8333, 0.0, 0.1616], ["Si", 0.6667, 0.1667, 0.1616], ["Si", 0.8333, 0.5, 0.1616], ["Si", 0.0, 0.8333, 0.1616], ["Si", 0.0, 0.3333, 0.1616], ["C", 1.0, 0.5, 0.1749], ["C", 0.1667, 0.8333, 0.1749], ["C", 0.0, 0.0, 0.1749], ["C", 0.1667, 0.3333, 0.1749], ["C", 0.3333, 0.6667, 0.1749], ["C", 0.3333, 0.1667, 0.1749], ["C", 0.5, 0.5, 0.1749], ["C", 0.6667, 0.8333, 0.1749], ["C", 0.5, 1.0, 0.1749], ["C", 0.6667, 0.3333, 0.1749], ["C", 0.8333, 0.6667, 0.1749], ["C", 0.8333, 0.1667, 0.1749], ["Si", 1.0, 0.5, 0.2154], ["Si", 0.1667, 0.8333, 0.2154], ["Si", 0.0, 0.0, 0.2154], ["Si", 0.1667, 0.3333, 0.2154], ["Si", 0.3333, 0.6667, 0.2154], ["Si", 0.3333, 0.1667, 0.2154], ["Si", 0.5, 0.5, 0.2154], ["Si", 0.6667, 0.8333, 0.2154], ["Si", 0.5, 1.0, 0.2154], ["Si", 0.6667, 0.3333, 0.2154], ["Si", 0.8333, 0.6667, 0.2154], ["Si", 0.8333, 0.1667, 0.2154], ["C", 0.1667, 0.6667, 0.2289], ["C", 0.3333, 0.0, 0.2289], ["C", 0.1667, 0.1667, 0.2289], ["C", 0.3333, 0.5, 0.2289], ["C", 0.5, 0.8333, 0.2289], ["C", 0.5, 0.3333, 0.2289], ["C", 0.6667, 0.6667, 0.2289], ["C", 0.8333, 0.0, 0.2289], ["C", 0.6667, 0.1667, 0.2289], ["C", 0.8333, 0.5, 0.2289], ["C", 0.0, 0.8333, 0.2289], ["C", 0.0, 0.3333, 0.2289], ["H", 0.1667, 0.6667, 0.2518], ["H", 0.3333, 0.0, 0.2518], ["H", 0.1667, 0.1667, 0.2518], ["H", 0.3333, 0.5, 0.2518], ["H", 0.5, 0.8333, 0.2518], ["H", 0.5, 0.3333, 0.2518], ["H", 0.6667, 0.6667, 0.2518], ["H", 0.8333, 0.0, 0.2518], ["H", 0.6667, 0.1667, 0.2518], ["H", 0.8333, 0.5, 0.2518], ["H", 0.0, 0.8333, 0.2518], ["H", 0.0, 0.3333, 0.2518], ["La", 0.4683, 0.3291, 0.6558], ["La", 0.3526, 0.8211, 0.8621], ["O", 0.782, 0.7655, 0.748], ["O", 0.7527, 0.981, 0.786], ["O", 0.1932, 0.3567, 0.9651], ["La", 0.3324, 0.8295, 0.7156], ["O", 0.6686, 0.2579, 0.679], ["O", 0.1482, 0.8549, 0.7421], ["La", 0.1614, 0.1055, 0.8648], ["La", 0.8482, 0.465, 0.6558], ["O", 0.8403, 0.6616, 0.6227], ["La", 0.793, 0.9761, 0.7298], ["La", 0.5607, 0.0072, 0.7906], ["O", 0.2741, 0.5981, 0.7333], ["O", 0.6503, 0.8413, 0.6212], ["O", 0.6498, 0.3339, 0.9649], ["La", 0.8914, 0.7919, 0.9342], ["O", 0.8308, 0.1684, 0.6232], ["La", 0.4753, 0.5395, 0.8646], ["O", 0.9349, 0.8868, 0.8285], ["La", 0.0583, 0.4162, 0.7229], ["La", 0.0254, 0.1901, 0.6561], ["O", 0.7825, 0.6223, 0.9669], ["O", 0.4464, 0.3099, 0.7381], ["La", 0.7867, 0.3103, 0.9271], ["La", 0.9272, 0.7004, 0.7182], ["O", 0.5879, 0.2229, 0.7906], ["O", 0.9485, 0.9792, 0.8968], ["O", 0.6593, 0.3343, 0.6222], ["O", 0.4327, 0.7801, 0.6756], ["La", 0.5058, 0.4119, 0.9378], ["O", 0.7072, 0.077, 0.9024], ["O", 0.0059, 0.003, 0.9642], ["O", 0.3589, 0.6775, 0.9638], ["Ba", 0.4994, 0.5691, 0.7277], ["La", 0.2309, 0.6211, 0.6484], ["La", 0.0485, 0.4395, 0.8612], ["La", 0.6239, 0.2531, 0.7261], ["O", 0.0214, 0.3805, 0.9095], ["O", 0.7126, 0.5739, 0.6832], ["La", 0.4414, 0.3249, 0.7918], ["O", 0.9994, 0.2062, 0.8484], ["O", 0.1592, 0.8334, 0.9616], ["O", 0.2441, 0.2349, 0.6803], ["La", 0.5749, 0.8909, 0.9355], ["O", 0.575, 0.7693, 0.8438], ["O", 0.3258, 0.1556, 0.6223], ["O", 0.0157, 0.1784, 0.7375], ["O", 0.5769, 0.0391, 0.8406], ["La", 0.1783, 0.9493, 0.6564], ["O", 0.9796, 0.487, 0.9644], ["O", 0.8148, 0.4004, 0.8684], ["O", 0.0476, 0.4098, 0.6746], ["La", 0.049, 0.1932, 0.9311], ["O", 0.0114, 0.5061, 0.6198], ["O", 0.66, 0.5355, 0.8346], ["O", 0.9925, 0.6734, 0.9076], ["O", 0.1752, 0.8052, 0.6203], ["O", 0.2883, 0.5831, 0.8781], ["La", 0.6988, 0.7355, 0.8018], ["La", 0.1634, 0.6184, 0.9316], ["O", 0.8645, 0.4515, 0.7302], ["O", 0.4714, 0.9797, 0.6196], ["O", 0.9895, 0.9058, 0.6895], ["Ba", 0.1065, 0.8425, 0.7969], ["O", 0.3614, 0.8432, 0.9118], ["O", 0.1225, 0.6844, 0.8403], ["O", 0.5821, 0.0117, 0.7383], ["La", 0.7667, 0.7801, 0.6544], ["La", 0.8533, 0.6337, 0.8671], ["O", 0.2192, 0.1128, 0.7814], ["O", 0.4965, 0.0116, 0.9637], ["O", 0.3614, 0.0462, 0.6937], ["O", 0.3272, 0.028, 0.8728], ["O", 0.1184, 0.7077, 0.6816], ["La", 0.5652, 0.2382, 0.8574], ["O", 0.7907, 0.0023, 0.6805], ["O", 0.5692, 0.2987, 0.9071], ["La", 0.7758, 0.9992, 0.8625], ["O", 0.8299, 0.1603, 0.963], ["O", 0.1762, 0.3569, 0.6218], ["La", 0.2127, 0.1083, 0.726], ["O", 0.2649, 0.2296, 0.9084], ["O", 0.3452, 0.1875, 0.965], ["Ba", 0.0176, 0.1528, 0.7953], ["O", 0.4956, 0.5572, 0.7815], ["La", 0.6127, 0.0296, 0.6566], ["O", 0.6877, 0.8175, 0.9661], ["O", 0.5003, 0.5061, 0.6233], ["O", 0.3675, 0.2971, 0.8422], ["O", 0.9962, 0.9896, 0.6237], ["La", 0.3265, 0.0325, 0.9278], ["O", 0.6577, 0.6233, 0.9018]]}, "definitions": "The barrier for holes is the channel's valence edge less the insulator's, and that for electrons is the insulator's conduction edge less the channel's. By our own rule, the glass's valence edge passes over one filled level for every 20 anions, which in oxides usually puts it 0.2 to 0.7 eV under the highest, and with nitrogen can put it further. Its conduction edge passes over up to as many empty levels that are spread over fewer than ten atoms.", "notes_on_the_results": {"caveats": ["Half or more of this design's stacks partly crystallised, so its mean barriers aren't those of a wholly amorphous insulator."]}, "run_times": ["r²SCAN and HSE06 on the channel's crystal (8 atoms): 8 s on 16 vCPUs (Intel Xeon).", "melt, quench and vibrations of the glass with PET-MAD, 6 runs (93 atoms): 1,016 to 1,353 s each on 4 vCPUs (AMD EPYC).", "r²SCAN relaxation of the glass in the DFT code, 6 runs (93 atoms): 208 to 926 s each on 16 vCPUs (Intel Xeon).", "levels of the glass in the DFT code, once with HSE06 and twice with dielectric-dependent PBE0, 6 runs (93 atoms): 450 to 1,566 s each on 16 vCPUs (Intel Xeon).", "melt and quench of the insulator on the channel with PET-MAD, 10 runs (261 atoms): 1,028 to 2,006 s each on 16 vCPUs (AMD EPYC).", "r²SCAN relaxation of the stack in the DFT code, 10 runs (357 atoms): 230 to 649 s each on 16 vCPUs (Intel Xeon)."]}